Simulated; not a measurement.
{"material": "amorphous SiO₂/largely crystalline HfO₂ with an oxide layer of 50% Ga and 50% V", "family": "dipole layers between amorphous silica and largely crystalline hafnia", "design": {"dopant": "V", "codopant": "Ga", "share": 50}, "added_cations_1e14_per_cm2": {"Ga": 3.63, "V": 3.63}, "method": "Learned potentials made this structure. NEP89 quenched the two films, and PET-MAD relaxed them, and then, with every mass set to 25 u, melted the middle of the stack at 5000 K, held it at 3200 K for 4.5 ps, cooled it to 1400 K in 9 ps and then to 100 K, and relaxed it. r²SCAN at 500 eV (PAW, Γ point, dipole correction) then relaxed it for up to 12 steps, towards 0.12 eV/Å. Atoms tagged 0 stayed where the potentials put them, and those tagged 2 moved as one body. The undoped stacks' and crystalline oxides' values were calculated beforehand in the DFT code, with the same PAW files. A threshold shift is the vacuum step of a blank, which is the same stack with a layer of HfO₂, less this stack's.", "check_against_measurements": "This method missed its check: for six elements, differences between mean shifts were 0.32 V off, where 0.25 was allowed and predicting no change gives 0.44. That supports a large change's direction, and not its size. The other quantities are unchecked. No measured shift was compared for Ga. No measured shift was compared for V.", "limits": "There is no silicon channel, gate metal or fixed charge, and the layer was put at the interface by hand. The potentials have no explicit long-range electrostatics. PET-MAD's energies favour large dipoles more than r²SCAN's do, so it probably exaggerates differences between layers. The slab's free faces can set its gap. The melt's height is fixed by an assumed volume for each oxide, which the added thickness mostly repeats.", "note": "This is one small glass. Its step scatters from glass to glass by 0.6 to 1.2 V, depending on the layer, so only the mean of many is a prediction. A state's shares are as the DFT code divides it among the atoms, and another division would give other shares.", "zero_of_the_shifts": "The blank only adds HfO₂ to HfO₂, which should shift nothing, yet its vacuum step lies 0.26 ± 0.05 V from that of the stack with no layer, for an unknown cause. So the zero of these shifts is unsure by about that much, and those from the blank were mostly more negative than the measured ones. This layer's mean shift is negative from the blank and positive from the stack with no layer, so the calculation doesn't show which way it moves a threshold.", "threshold_shift_of_all_cells_V": {"mean": -0.063, "standard_error": 0.073, "cells": 124, "mean_from_the_stack_with_no_layer": 0.216}, "r2SCAN": {"vacuum_step_hafnia_less_silica_eV": -1.041, "slab_gap_eV": 1.976, "highest_filled_state_shares": {"Si": 0.0, "O": 0.94, "Hf": 0.04, "V": 0.01, "Ga": 0.01}, "lowest_empty_state_shares": {"Si": 0.0, "O": 0.26, "Hf": 0.02, "V": 0.71, "Ga": 0.0}, "threshold_shift_V": -0.503, "largest_force_left_eV_per_angstrom": 0.138, "dopants": {"Ga": {"effective_coordination_number": 4.13, "oxygen_bond_angstrom": 1.866, "share_of_its_oxygens_on_Si": 0.25, "share_of_its_oxygens_on_Hf": 0.75}, "V": {"effective_coordination_number": 3.98, "oxygen_bond_angstrom": 1.738, "share_of_its_oxygens_on_Si": 0.19, "share_of_its_oxygens_on_Hf": 0.69}}, "Si_O_Si_bridges": 45, "oxygens_on_one_Si": 6, "O_O_bonds": 0}, "structure_from_the_learned_potentials": {"cell_angstrom": [10.5, 10.5, 29.0], "elements": "Si O Si Si Si O O O O Si O O Si O O O O O Si O O Si O O Si Si O Si O Si O O O O Si O O Si O Si O O O Si Si O Si Si Si O Si O O O Si O O O O O O O O Si O O O O O Si O O Hf O Hf O O O O O O Hf O O O Hf Hf O Hf O O Hf Hf Hf O O Hf O Hf O O Hf Hf Hf O Hf O O O Hf O O Hf Hf Hf O O O O O O Hf O O Hf O O O O O O O O O O Hf O O Hf Hf O O O O O O O V V O Ga O O O O Ga O O O O Ga V V O O O Ga O", "tags": "000010011100010000011100110110011101101110000110110000111001101111001000221212122212212122222111211121122122221122122121122111222221111112111111111111111111111111111111", "positions_angstrom": [[8.664, 9.329, 6.119], [10.185, 8.838, 6.058], [7.684, 6.596, 5.972], [7.259, 2.282, 8.398], [7.748, 9.148, 11.464], [2.057, 10.131, 6.04], [5.978, 1.662, 7.604], [2.241, 6.234, 11.42], [4.807, 6.73, 12.159], [2.794, 2.371, 8.912], [9.453, 3.037, 5.125], [3.985, 9.291, 7.515], [4.941, 5.082, 6.145], [10.154, 10.358, 9.341], [10.035, 4.465, 7.374], [1.264, 8.725, 8.104], [8.048, 9.364, 7.639], [1.68, 3.224, 8.171], [7.469, 8.053, 8.438], [3.717, 9.236, 12.265], [3.673, 7.409, 9.633], [2.125, 9.577, 12.154], [6.226, 5.941, 5.629], [8.746, 0.332, 5.508], [5.177, 4.306, 9.054], [3.785, 6.391, 10.897], [8.416, 2.32, 7.282], [9.223, 0.851, 10.248], [4.216, 3.037, 9.056], [5.539, 1.998, 6.058], [4.389, 0.881, 5.788], [10.11, 6.289, 12.467], [0.246, 7.744, 10.307], [7.838, 1.333, 9.551], [3.386, 0.126, 6.829], [2.092, 2.19, 10.368], [0.58, 4.508, 9.93], [2.026, 5.938, 5.992], [8.752, 10.422, 11.469], [4.804, 10.155, 11.441], [6.707, 3.711, 9.024], [6.88, 1.986, 5.135], [7.811, 8.13, 5.37], [4.512, 8.522, 8.816], [0.859, 4.606, 8.288], [9.986, 2.206, 10.7], [0.791, 3.146, 10.89], [1.22, 8.806, 6.482], [0.828, 7.07, 11.697], [4.629, 5.111, 10.345], [9.922, 4.499, 5.745], [8.8, 5.603, 5.35], [1.813, 5.718, 7.593], [5.887, 7.891, 8.298], [8.862, 6.9, 13.377], [1.379, 3.275, 12.38], [4.39, 1.197, 11.7], [4.932, 5.23, 7.748], [3.539, 5.602, 5.527], [1.875, 9.722, 10.53], [1.748, 0.447, 12.876], [0.9, 5.006, 5.229], [4.791, 9.732, 9.87], [0.725, 9.138, 9.564], [7.773, 8.319, 10.025], [8.329, 8.215, 12.625], [4.967, 3.49, 5.834], [1.839, 7.519, 5.739], [1.265, 8.302, 12.677], [8.409, 1.913, 5.711], [7.998, 6.759, 7.586], [3.024, 1.074, 8.073], [6.263, 5.255, 22.349], [7.375, 3.505, 22.059], [4.602, 0.028, 19.824], [10.096, 0.002, 21.861], [1.16, 3.464, 18.438], [7.706, 1.756, 23.873], [2.368, 4.125, 15.858], [4.897, 1.752, 23.825], [10.095, 3.498, 21.857], [3.599, 0.002, 23.448], [0.35, 5.397, 16.978], [2.127, 0.001, 22.056], [7.376, 0.007, 22.059], [1.98, 8.821, 18.412], [1.011, 1.752, 22.338], [5.958, 5.344, 20.074], [1.013, 8.752, 22.341], [2.455, 8.753, 23.871], [2.454, 1.755, 23.864], [8.851, 3.502, 23.446], [1.013, 5.251, 22.339], [10.029, 3.556, 19.728], [8.81, 1.847, 20.031], [8.702, 8.649, 19.88], [6.264, 8.756, 22.347], [3.144, 2.518, 14.135], [9.909, 7.012, 19.696], [8.779, 5.218, 19.303], [4.847, 0.005, 21.865], [4.314, 6.857, 19.83], [2.361, 5.011, 17.941], [8.85, 0.004, 23.448], [7.708, 5.253, 23.875], [2.055, 1.66, 18.483], [10.149, 1.753, 23.817], [4.897, 5.254, 23.824], [2.125, 7.002, 22.057], [6.261, 1.755, 22.348], [5.131, 1.688, 15.885], [5.46, 6.975, 18.127], [3.6, 7.001, 23.449], [3.597, 3.502, 23.448], [9.843, 10.496, 19.74], [10.094, 7.001, 21.857], [4.897, 8.752, 23.821], [2.557, 6.888, 18.661], [2.454, 5.252, 23.87], [3.394, 0.04, 17.955], [5.994, 1.67, 20.337], [8.853, 7.002, 23.449], [7.707, 8.758, 23.874], [0.79, 1.704, 20.194], [4.857, 3.409, 19.701], [3.757, 5.909, 16.573], [4.846, 7.003, 21.864], [10.149, 5.25, 23.814], [4.846, 3.502, 21.865], [2.126, 3.504, 22.052], [10.149, 8.748, 23.817], [5.958, 0.34, 18.324], [0.774, 8.71, 20.191], [6.013, 8.832, 20.126], [3.486, 4.966, 19.729], [7.153, 8.918, 18.443], [0.641, 5.333, 20.22], [7.375, 7.006, 22.064], [4.543, 3.555, 15.847], [6.989, 5.335, 18.113], [0.802, 0.032, 18.302], [8.065, 7.2, 17.679], [6.607, 3.319, 18.585], [0.167, 7.778, 17.885], [3.181, 8.399, 16.533], [9.381, 7.242, 14.857], [8.419, 4.988, 16.336], [5.687, 6.11, 13.547], [4.533, 7.437, 16.438], [5.959, 4.663, 16.555], [9.618, 6.912, 16.589], [1.785, 1.678, 16.302], [3.499, 1.771, 19.912], [3.749, 3.31, 17.817], [3.465, 8.814, 19.869], [7.35, 1.641, 18.903], [5.242, 7.22, 14.791], [7.459, 5.97, 13.408], [8.36, 0.058, 18.278], [10.409, 3.274, 15.087], [4.916, 0.153, 16.759], [9.771, 4.037, 16.53], [1.696, 2.784, 15.068], [9.304, 2.952, 17.729], [6.291, 9.683, 11.918], [5.026, 4.662, 13.982], [2.792, 1.878, 12.361], [5.741, 8.982, 16.69]]}, "structure_after_r2SCAN": {"cell_angstrom": [10.5, 10.5, 29.0], "elements": "Si O Si Si Si O O O O Si O O Si O O O O O Si O O Si O O Si Si O Si O Si O O O O Si O O Si O Si O O O Si Si O Si Si Si O Si O O O Si O O O O O O O O Si O O O O O Si O O Hf O Hf O O O O O O Hf O O O Hf Hf O Hf O O Hf Hf Hf O O Hf O Hf O O Hf Hf Hf O Hf O O O Hf O O Hf Hf Hf O O O O O O Hf O O Hf O O O O O O O O O O Hf O O Hf Hf O O O O O O O V V O Ga O O O O Ga O O O O Ga V V O O O Ga O", "tags": "000010011100010000011100110110011101101110000110110000111001101111001000221212122212212122222111211121122122221122122121122111222221111112111111111111111111111111111111", "positions_angstrom": [[8.664, 9.329, 6.119], [10.185, 8.838, 6.058], [7.684, 6.596, 5.972], [7.259, 2.282, 8.398], [7.862, 9.196, 11.389], [2.057, 10.131, 6.04], [5.978, 1.662, 7.604], [2.365, 6.269, 11.46], [5.028, 6.936, 11.87], [2.802, 2.388, 8.926], [9.453, 3.037, 5.125], [3.985, 9.291, 7.515], [4.941, 5.082, 6.145], [10.197, 10.382, 9.271], [10.035, 4.465, 7.374], [1.264, 8.725, 8.104], [8.048, 9.364, 7.639], [1.68, 3.224, 8.171], [7.469, 8.053, 8.438], [3.821, 9.333, 12.237], [3.629, 7.405, 9.556], [2.232, 9.668, 12.103], [6.226, 5.941, 5.629], [8.746, 0.332, 5.508], [5.189, 4.296, 9.035], [3.86, 6.422, 10.826], [8.416, 2.32, 7.282], [9.278, 0.884, 10.17], [4.241, 3.021, 8.997], [5.539, 1.998, 6.058], [4.389, 0.881, 5.788], [10.254, 6.287, 12.352], [0.354, 7.806, 10.311], [7.849, 1.331, 9.542], [3.386, 0.126, 6.829], [2.215, 2.418, 10.497], [0.605, 4.574, 9.926], [2.026, 5.938, 5.992], [8.86, 10.472, 11.42], [4.958, 10.154, 11.392], [6.722, 3.713, 9.017], [6.88, 1.986, 5.135], [7.811, 8.13, 5.37], [4.512, 8.522, 8.816], [0.859, 4.606, 8.288], [10.077, 2.229, 10.529], [0.757, 3.25, 10.94], [1.22, 8.806, 6.482], [0.964, 7.132, 11.679], [4.622, 5.081, 10.325], [9.922, 4.499, 5.745], [8.8, 5.603, 5.35], [1.813, 5.718, 7.593], [5.887, 7.891, 8.298], [8.982, 6.911, 13.188], [0.978, 3.421, 12.49], [4.669, 1.23, 11.55], [4.932, 5.23, 7.748], [3.539, 5.602, 5.527], [1.944, 9.818, 10.483], [1.937, 0.582, 12.783], [0.9, 5.006, 5.229], [4.866, 9.708, 9.847], [0.78, 9.191, 9.55], [7.834, 8.339, 9.987], [8.47, 8.239, 12.48], [4.967, 3.49, 5.834], [1.839, 7.519, 5.739], [1.383, 8.393, 12.634], [8.409, 1.913, 5.711], [7.998, 6.759, 7.586], [3.024, 1.074, 8.073], [6.198, 5.483, 21.898], [7.309, 3.733, 21.607], [4.544, 0.262, 19.367], [10.03, 0.23, 21.41], [0.975, 3.659, 17.858], [7.64, 1.984, 23.421], [2.166, 4.464, 15.298], [4.831, 1.98, 23.373], [10.03, 3.726, 21.406], [3.533, 0.23, 22.996], [0.246, 5.667, 16.669], [2.061, 0.229, 21.604], [7.311, 0.235, 21.608], [1.927, 9.059, 17.961], [0.946, 1.98, 21.887], [5.855, 5.568, 19.65], [0.948, 8.98, 21.889], [2.389, 8.981, 23.419], [2.388, 1.983, 23.413], [8.785, 3.73, 22.994], [0.947, 5.479, 21.888], [9.938, 3.746, 19.3], [8.728, 2.045, 19.666], [8.646, 8.885, 19.479], [6.198, 8.984, 21.896], [3.22, 2.982, 13.637], [9.827, 7.218, 19.287], [8.693, 5.426, 18.91], [4.782, 0.233, 21.413], [4.214, 7.062, 19.39], [2.227, 5.254, 17.466], [8.785, 0.232, 22.996], [7.642, 5.481, 23.424], [1.994, 1.912, 17.953], [10.083, 1.981, 23.366], [4.832, 5.482, 23.372], [2.06, 7.23, 21.606], [6.195, 1.983, 21.897], [5.024, 1.883, 15.425], [5.356, 7.15, 17.692], [3.534, 7.229, 22.998], [3.531, 3.73, 22.996], [9.814, 10.715, 19.293], [10.028, 7.229, 21.406], [4.831, 8.98, 23.369], [2.464, 7.116, 18.208], [2.388, 5.48, 23.418], [3.339, 0.285, 17.466], [5.919, 1.888, 19.888], [8.787, 7.23, 22.997], [7.641, 8.986, 23.423], [0.742, 1.956, 19.716], [4.754, 3.625, 19.262], [3.66, 6.105, 16.136], [4.78, 7.23, 21.413], [10.083, 5.478, 23.363], [4.78, 3.73, 21.414], [2.06, 3.732, 21.601], [10.083, 8.975, 23.365], [5.929, 0.59, 17.871], [0.724, 8.972, 19.762], [5.945, 9.072, 19.674], [3.391, 5.17, 19.242], [7.124, 9.166, 18.04], [0.586, 5.537, 19.76], [7.31, 7.234, 21.613], [4.422, 3.734, 15.393], [6.891, 5.539, 17.666], [0.76, 0.281, 17.83], [7.999, 7.421, 17.321], [6.5, 3.545, 18.183], [0.085, 8.087, 17.526], [3.126, 8.607, 16.074], [9.519, 7.389, 14.595], [8.336, 5.196, 16.024], [5.851, 6.246, 13.271], [4.468, 7.628, 16.041], [5.848, 4.841, 16.14], [9.578, 7.134, 16.312], [1.662, 2.007, 15.619], [3.418, 1.996, 19.422], [3.568, 3.503, 17.317], [3.408, 9.046, 19.401], [7.325, 1.896, 18.45], [5.373, 7.354, 14.485], [7.61, 5.976, 13.182], [8.33, 0.287, 17.856], [10.205, 3.584, 14.764], [4.885, 0.353, 16.317], [9.679, 4.23, 16.247], [1.525, 3.167, 14.435], [9.097, 3.085, 17.373], [6.421, 9.702, 11.89], [5.121, 4.827, 13.59], [3.125, 1.866, 12.227], [5.67, 9.172, 16.318]]}, "run_times": ["melt and quench of 2 cells with the learned potential PET-MAD, 64 runs (168 atoms): 2,579 to 6,578 s each on 4 vCPUs (AMD EPYC, Intel Xeon).", "r²SCAN relaxation, 128 runs (168 atoms): 126 to 1,663 s each on 16 vCPUs (AMD EPYC, Intel Xeon).", "HSE06 single point, 4 runs (168 atoms): 616 to 1,709 s each on 16 vCPUs (AMD EPYC, Intel Xeon)."]}